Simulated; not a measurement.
{"reaction": "ZnHPh → ZnH + Ph", "what": "Loss of Ph from hydrido(phenyl)zinc as a radical, in the gas", "ligands": {"Ph": "phenyl"}, "about": "Each species is calculated as one uncharged molecule in vacuum, in its lowest form found, whatever its form in a real solid, liquid or vapour. Molecules are chosen to fill series, and some have never been made.", "series": ["Loss of Ph from MHPh as a radical, in the gas", "Loss of X from ZnHX as a radical, in the gas", "Loss of Ph from ZnPhZ as a radical, in the gas"], "method": {"program": "The DFT code, in Gaussian basis sets, with all electrons and scalar relativity (X2C).", "structures": "Shapes, conformers and spins were searched with the learned potential OrbMol-v2. The lowest few of each spin were then relaxed in PBE0-D3(BJ), which also gave the harmonic vibrations. That used x2c-TZVPPall on C and H, and the energies' basis on other atoms.", "energies": "Single points on those structures, each with a search for lower electronic states, in x2c-TZVPPall (quadruple zeta from K on) with added diffuse functions, and with no counterpoise correction. Open shells are unrestricted, and so is a singlet where that lowers it. Each species has the spin that is lowest in ωB97M-V, which is the main method. ωB97M(2) is a double hybrid.", "CCSD(T)": "On restricted Hartree–Fock orbitals, in x2c-TZVPPall, plus MP2's change on going to x2c-QZVPPall with added diffuse functions. Hf to Hg instead have cc-pwCVTZ-PP and cc-pwCVQZ-PP, with core potentials. The valence is correlated, with any shells just under it, and the rest is frozen. It isn't extrapolated to a complete basis.", "thermal_terms": "An ideal gas at 1 bar, of rigid rotors with PBE0-D3(BJ)'s unscaled harmonic vibrations. The entropy of modes under about 100 cm⁻¹ is damped by Grimme's formula. Only one conformer counts, so entropies and free energies of floppy molecules are rough. All the methods share these terms, and the spin–orbit shift.", "charges_and_bond_orders": "Intrinsic charges and spin populations come from the DFT code's own form of intrinsic atomic orbitals, and bond orders are Wiberg–Mayer indices in similar orbitals.", "spin_orbit_coupling": "Only degenerate radicals' first-order lowering is counted, from their PBE0 orbitals, or for a free atom from the DFT code's built-in PBE atom."}, "check_against_measurements": "This reaction counts as unchecked, as the check had too few cases like it. On 36 measured main-group bond enthalpies (nearly all to H, halogens or alkyls, and none of them to Ga or In), ωB97M-V is off by a mean of 10 kJ/mol (3.1%), and passes the marks that were set beforehand.", "check_of_the_search": "Of 139 random reactions that were searched again, with 2.5 times the effort and other random starts, 0 of 263 species and 2 of 32 saddles came out over 4 kJ/mol lower. The largest fall in a barrier was 41 kJ/mol (13%). The reaction enthalpies moved by a mean of 0.1 kJ/mol (0.04%). That leaves out 1 whose repeat hadn't ended.", "products_less_reactants": {"enthalpy_at_298_K_kJ_per_mol": {"ωB97M-V": 346.9, "PBE0-D3(BJ)": 330.2, "r²SCAN-D4": 319.7, "ωB97M(2)": 354.3, "CCSD(T)": 362.5}, "agreement": "The 5 values agree on its sign. They span 43 kJ/mol, or 12% of ωB97M-V's.", "its_parts_kJ_per_mol": {"ωB97M-V electronic energy": 358.0, "spin–orbit shift": 0.0, "PBE0-D3(BJ) zero-point energy": -14.2, "heating to 298 K": 3.1}, "PBE0-D3(BJ)_entropy_at_298_K_J_per_mol_K": 155, "ωB97M-V_Gibbs_energy_at_1_bar_kJ_per_mol": {"298 K": 301, "500 K": 269, "700 K": 238}, "D3(BJ)_dispersion's_part_of_PBE0's_value_kJ_per_mol": 7.2}, "the_broken_bond_in_PBE0-D3(BJ)": {"ligand": "Ph", "distances_Å": {"Zn–C": 1.92}, "bond_order": 0.47, "relaxed_force_constant_N_per_m": 242, "ligand's_intrinsic_charge_e": -0.6, "ligand's_Bader_charge_e": -0.43, "electronic_energy_to_part_the_unrelaxed_fragments_kJ_per_mol": 359, "their_relaxation_afterwards_kJ_per_mol": {"the rest": -3, "the ligand": -16}}, "ceilings_on_the_rate": {"method": "A rough ceiling, as no path was searched: the equilibrium constant, times the rate at which the two products would rejoin if every collision of hard spheres 5 Å across did so, and at most kT/h. A barrier to rejoining, a change of spin or the need to line up makes the real rate lower, perhaps by powers of ten. It's the forward rate alone, in the high-pressure limit, so a small molecule at a reactor's pressure can be far slower, and a surface far faster. The rates aren't checked against measurements, and an error of 10 kJ/mol changes one 8-fold at 300 °C. The methods share their entropies, whose error can be tenfold too, and isn't in the spread.", "200 °C": {"log10_of_the_rate_per_s": {"ωB97M-V": -20.4, "PBE0-D3(BJ)": -18.5, "r²SCAN-D4": -17.3, "ωB97M(2)": -21.2, "CCSD(T)": -22.1}, "spread_across_methods_in_powers_of_ten": 4.7, "in_ωB97M-V": {"set_by": "the products' parting", "ΔH_kJ_per_mol": 346, "log10_of_the_prefactor_of_exp(−ΔH/RT)_per_s": 17.9}}, "300 °C": {"log10_of_the_rate_per_s": {"ωB97M-V": -13.7, "PBE0-D3(BJ)": -12.2, "r²SCAN-D4": -11.2, "ωB97M(2)": -14.4, "CCSD(T)": -15.1}, "spread_across_methods_in_powers_of_ten": 3.9, "in_ωB97M-V": {"set_by": "the products' parting", "ΔH_kJ_per_mol": 346, "log10_of_the_prefactor_of_exp(−ΔH/RT)_per_s": 17.8}}, "400 °C": {"log10_of_the_rate_per_s": {"ωB97M-V": -9.1, "PBE0-D3(BJ)": -7.8, "r²SCAN-D4": -6.9, "ωB97M(2)": -9.6, "CCSD(T)": -10.3}, "spread_across_methods_in_powers_of_ten": 3.3, "in_ωB97M-V": {"set_by": "the products' parting", "ΔH_kJ_per_mol": 345, "log10_of_the_prefactor_of_exp(−ΔH/RT)_per_s": 17.7}}}, "species": [{"species": "ZnHPh", "name": "hydrido(phenyl)zinc", "formula": "C6H6Zn", "spin": "singlet", "starts_relaxed": {"by the learned potential": 24, "by DFT, until clearly higher": 1}, "in_PBE0-D3(BJ)": {"bonds_to_the_centre": [{"ligand": "H", "count": 1, "distances_Å": {"Zn–H": 1.522}, "bond_order": 0.56, "relaxed_force_constant_N_per_m": 224, "ligand's_intrinsic_charge_e": -0.5}, {"ligand": "Ph", "count": 1, "distances_Å": {"Zn–C": 1.92}, "bond_order": 0.47, "relaxed_force_constant_N_per_m": 242, "ligand's_intrinsic_charge_e": -0.6}], "angles_degrees": {"C–Zn–H": [180]}, "centre's_charge_e": {"intrinsic": 1.1, "Bader": 0.79}, "dipole_moment_D": 0.5, "highest_filled_level_eV": -7.24, "orbital_gap_eV": 6.34, "zero_point_energy_kJ_per_mol": 254.2, "entropy_at_298_K_J_per_mol_K": 337, "strongest_harmonic_infrared_bands_[cm⁻¹,km/mol]": [[495, 74], [520, 84], [721, 51], [1957, 256], [3194, 31]], "atoms_Å": "Zn 0.000 0.000 0.000; H -0.720 -1.315 -0.264; C 1.762 2.227 -0.620; C 2.417 3.427 -0.385; C 2.232 4.095 0.816; C 1.387 3.558 1.776; C 0.735 2.357 1.533; C 0.905 1.661 0.331; H 1.928 1.728 -1.570; H 3.075 3.842 -1.140; H 2.744 5.031 1.003; H 1.236 4.075 2.716; H 0.081 1.963 2.304"}}, {"species": "ZnH", "name": "zinc monohydride", "formula": "HZn", "spin": "doublet", "⟨S²⟩_in_ωB97M-V": 0.756, "starts_relaxed": {"by the learned potential": 8, "by DFT, until clearly higher": 1}, "in_PBE0-D3(BJ)": {"bonds_to_the_centre": [{"ligand": "H", "count": 1, "distances_Å": {"Zn–H": 1.599}, "bond_order": 0.59, "relaxed_force_constant_N_per_m": 145, "ligand's_intrinsic_charge_e": -0.54}], "centre's_charge_e": {"intrinsic": 0.54, "Bader": 0.32}, "centre's_intrinsic_spin_population": 0.54, "dipole_moment_D": 0.49, "highest_filled_level_eV": -5.47, "orbital_gap_eV": 3.16, "zero_point_energy_kJ_per_mol": 9.4, "entropy_at_298_K_J_per_mol_K": 204, "strongest_harmonic_infrared_bands_[cm⁻¹,km/mol]": [[1575, 178]], "atoms_Å": "Zn 0.000 0.000 0.000; H -1.233 0.413 0.929"}}, {"species": "Ph", "name": "phenyl radical", "formula": "C6H5", "smiles": "[c]1ccccc1", "spin": "doublet", "⟨S²⟩_in_ωB97M-V": 0.759}], "run_times": ["search over shapes, conformers and spins, with the learned potential OrbMol-v2, 3 runs (2 to 13 atoms): 16 to 47 s each on 4 vCPUs (AMD EPYC).", "PBE0-D3(BJ) relaxations and vibrations, in the DFT code (13 atoms): 104 s on 8 vCPUs (AMD EPYC).", "single points in four functionals, with PBE0's charges and bond orders, in the DFT code (13 atoms): 82 s on 8 vCPUs (AMD EPYC).", "PBE0-D3(BJ) relaxations and vibrations, in the DFT code, 2 runs (2 to 11 atoms): 15 to 28 s each on 4 vCPUs (AMD EPYC).", "single points in four functionals, with PBE0's charges and bond orders, in the DFT code, 2 runs (2 to 11 atoms): 15 to 41 s each on 4 vCPUs (AMD EPYC).", "CCSD(T) in a triple-zeta basis, and MP2 in a quadruple-zeta one, in the DFT code, 2 runs (11 to 13 atoms): 76 to 123 s each on 16 vCPUs (AMD EPYC).", "CCSD(T) in a triple-zeta basis, and MP2 in a quadruple-zeta one, in the DFT code (2 atoms): 11 s on 4 vCPUs (AMD EPYC).", "PBE0-D3(BJ) single points of the two unrelaxed fragments, in the DFT code (2 atoms): 8 s on 4 vCPUs (AMD EPYC)."]}